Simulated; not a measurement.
{"formula": "Al4TiO8", "space_group": "C2/m", "property": "effective masses", "method": {"name": "r²SCAN without spin–orbit coupling or phonons, as the bare bands' conductivity masses, averaged over each edge's carriers at 300 K", "program": "The DFT code and BoltzTraP2 26.3.1"}, "notes": ["A carrier's mass is the harmonic mean over directions.", "The distance to the next band is the least at one k-point, among the states within 0.1 eV of the edge.", "Values are capped at 50 mₑ. A heavier mass is only rough, and the interpolation's noise can make it far too light.", "Coordinates of k are in the reciprocal axes of the conventional cell.", "The remaining notes are on the crystal's structure and ground state.", "The gap in r²SCAN is typically 20 to 30% too narrow, by our tests."], "caution": "Some of these results are doubtful; see the notes after them.", "structure": {"cell": {"a": 11.724, "b": 2.934, "c": 9.248, "beta": 123.82}, "sites": [["Al", "4i", 0.238, 0, 0.6323], ["Al", "4i", 0.4631, 0, 0.2892], ["Ti", "2a", 0, 0, 0], ["O", "4i", 0.1048, 0, 0.6846], ["O", "4i", 0.1702, 0, 0.226], ["O", "4i", 0.3564, 0, 0.5435], ["O", "4i", 0.439, 0, 0.0834]], "relaxed_in": "r²SCAN", "starting_structure": "a calculated one, made by putting other elements into a structure from the Materials Project or the Crystallography Open Database and relaxing it with the learned potential PET-OMat"}, "values": {"electron_mass_mₑ": 2.3, "electron_masses_by_direction_mₑ": {"along b": 0.78, "at 14° from a": 48, "at 14° from the normal to the ab plane": "over 50"}, "electron_density_of_states_mass_mₑ": 6.8, "effective_density_of_conduction_states_at_300_K_per_cm3": 4.5e+20, "conduction_bottom_at": "zone-boundary point k = (1, 0, 0)", "distance_to_the_next_conduction_band_eV": 0.9, "hole_mass_mₑ": 5.9, "hole_masses_by_direction_mₑ": {"at 9° from the normal to the ab plane": 4.6, "along b": 4.7, "at 9° from a": 13}, "hole_density_of_states_mass_mₑ": 7.7, "effective_density_of_valence_states_at_300_K_per_cm3": 5.4e+20, "valence_top_at": "near k = (0.56, 0, −0.18)", "distance_to_the_next_valence_band_eV": 0.09}, "ground_state": {"method": "r²SCAN", "program": "dft", "energy_above_hull_meV_per_atom": 21, "magnetic_order": "none"}, "notes_on_the_results": {"notes": ["Electrons, whose edge lies at the zone-boundary point k = (1, 0, 0): 0.78 mₑ along b, 48.3 at 14° from a and 210 at 14° from the normal to the ab plane, with a harmonic mean of 2.31. Their density-of-states mass, with all bands and valleys, is 6.84 mₑ. At the edge's own wavevector, the next band lies 1.01 eV higher. Among the states within 0.1 eV of the edge, that vertical distance falls to about 0.90 eV."], "on_the_method": {"known_error": "We have no test on bands as narrow as its holes', whose masses depend strongly on the functional, and whose real carriers often hop as small polarons, while in our tests the electrons' masses of 12 semiconductors were 8% off HSE06's."}}, "run_times": {"this_property": ["r²SCAN single point with band energies, 5 runs (13 atoms, 80 k-points): from 4 s (bands at 125 k-points) to 7 s (bands at 262 k-points) on 16 vCPUs (AMD EPYC), summing to 27 s.", "r²SCAN single point with band energies (13 atoms, 80 k-points, bands at 1 k-point): 3 s on 4 vCPUs (AMD EPYC).", "BoltzTraP2, band interpolation and Boltzmann transport (13 atoms, 4 bands, 628 irreducible k-points): 9 s on 4 vCPUs (Intel Xeon).", "Together these used 8.0 vCPU-minutes."]}}